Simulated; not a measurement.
{"formula": "Rb2Al2P2S9", "space_group": "Pmn2_1", "property": "spin–orbit splittings at the band edges", "method": {"name": "r²SCAN with spin–orbit coupling", "program": "dft", "known_error": "In our tests on 11 semiconductors with no atom heavier than tellurium, r²SCAN's split-off energies were typically 5% under the measured ones (in Carrier and Wei, arXiv:cond-mat/0403409), while its gaps are usually too narrow, and its spin splittings have had only one test against measurement (Sakano et al., arXiv:1205.3005)."}, "notes": ["The bands, and so the gap, were made self-consistent with spin–orbit coupling, with no atom moved.", "Coordinates of k are in the reciprocal axes of the conventional cell.", "The remaining notes are on the crystal's structure and ground state.", "The gap in r²SCAN+rVV10 is typically 20 to 30% too narrow, by our tests."], "structure": {"cell": {"a": 7.064, "b": 11.868, "c": 9.6}, "sites": [["Rb", "2a", 0, 0.0974, 0], ["Rb", "2a", 0, 0.6132, 0.3447], ["Al", "4b", 0.2421, 0.2969, 0.304], ["P", "2a", 0, 0.0574, 0.4242], ["P", "2a", 0, 0.3119, 0.6205], ["S", "2a", 0, 0.1325, 0.6251], ["S", "2a", 0, 0.3463, 0.821], ["S", "2a", 0, 0.3575, 0.1794], ["S", "2a", 0, 0.6504, 0.6947], ["S", "2a", 0, 0.8956, 0.4671], ["S", "4b", 0.2421, 0.1033, 0.3186], ["S", "4b", 0.2422, 0.3705, 0.525]], "relaxed_in": "r²SCAN+rVV10", "starting_structure": "a guess, made by putting other elements into another crystal's structure, and relaxing or resizing it with learned potentials"}, "values": {"r²SCAN_gap_without_the_coupling_eV": 2.96, "r²SCAN_gap_with_the_coupling_eV": 2.96, "valence_top_at": "near k = (0.08, 0.5, 0)", "conduction_bottom_at": "near k = (0, 0.33, 0)", "valence_spin_splitting_meV": 4, "valence_spin_splitting_coefficient_α_eV_Å": "under 0.05", "conduction_spin_splitting_meV": 1, "conduction_spin_splitting_coefficient_α_eV_Å": "under 0.05"}, "ground_state": {"method": "r²SCAN+rVV10", "program": "dft", "energy_above_hull_meV_per_atom": 0, "magnetic_order": "none"}, "notes_on_the_results": {"notes": ["Without the coupling, neither edge is a threefold level that lies clear of the other bands, so no split-off energy is given.", "Spins at the valence edge: the band's two branches lie 3.6 meV apart. The edge lies 0.074 Å⁻¹ from the zone-boundary point k = (0, 0.5, 0), where time reversal makes them meet, and under 1 meV higher than the band there. Near that point they have no splitting that is linear in k, or one with a coefficient under 0.05 eV Å. The fit gives about 0.025, which is too small to be resolved here.", "Spins at the conduction edge: the band's two branches lie 1.4 meV apart. The edge lies 0.088 Å⁻¹ from the zone-boundary point k = (0, 0.5, 0), where time reversal makes them meet, and under 1 meV lower than the band there. Near that point they have no splitting that is linear in k, or one with a coefficient under 0.05 eV Å. The fit gives about 0.009, which is too small to be resolved here."]}, "run_times": {"this_property": ["r²SCAN single point (30 atoms, 12 k-points): 23 s on 4 vCPUs (Intel Xeon).", "r²SCAN single point (30 atoms, 48 k-points): 20 s on 16 vCPUs (Intel Xeon).", "r²SCAN single point with band energies, 3 runs (30 atoms, 12 k-points): from 13 s (bands at 47 k-points) to 21 s (bands at 22 k-points) on 16 vCPUs, summing to 47 s.", "r²SCAN+SOC single point with band energies (30 atoms, 12 k-points, with a search for the band edges over many further k-points): 3.1 min on 16 vCPUs (Intel Xeon).", "Together these used 69 vCPU-minutes."]}}